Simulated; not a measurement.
{"subject": "Diffusion of one Hf adatom on bare RuAl(110)", "series": ["Adatoms on bare RuAl(110), in which the adatom changes", "Hf adatoms on bare faces of compounds and semiconductors, in which the substrate changes"], "substrate": "The cell has Al₃₂Ru₃₂ and one adatom, in 11.91 × 10.31 Å at 125°, and is 21.8 Å high. The slab was cut from the bulk crystal, with 4 atomic layers. The lowest 2 are held at the bulk's places. Its lattice constants are r²SCAN+rVV10's. In r²SCAN+rVV10 this slab is slightly lower with weak magnetic moments, which may be an artefact of the functional. The clean slab was relaxed in each semilocal method, also from one random shake, which found nothing lower by over 0.02 eV.", "method": {"rev-vdW-DF2": "Plane-wave PAW in the DFT code, with a cutoff of 420 eV (the middle of a smooth one), 3 × 3 k-points centred on Γ, Gaussian smearing of 0.15 eV extrapolated to zero, and a dipole correction. Sites and saddles were run without spin, unless a test of each found a lower magnetic state. Each site and saddle is converged to 0.03 eV/Å on DFT's own forces, and each saddle's DFT curvature along its path is negative or nearly zero, unless a doubt says otherwise. Forces had an SCF tolerance of 1e-6 eV an atom, which is looser than the default. Each energy had the default, and the program's search for lower electronic states. In a magnetic slab that search keeps the order of the slab's moments.", "r²SCAN+rVV10": "Converged in the same way in the same cell, with a cutoff of 450 eV. Its points began at rev-vdW-DF2's, and it had no search of its own for other sites or paths.", "RPBE": "Converged in the same way in the same cell, with a cutoff of 420 eV. Its points began at rev-vdW-DF2's, and it had no search of its own for other sites or paths.", "search": "The learned potential PET-MAD-S v1.6.0, corrected to this case's 18 rev-vdW-DF2 points, proposed the structures. From 9 unlike places it found 2 sites and traced 2 paths between sites. Exchange with the surface's atoms isn't covered. Every energy here is DFT's, but which sites a saddle joins, and the stability of each point in other directions, rest on that corrected potential.", "left_out": "The energies have no zero-point or thermal part, and no spin–orbit coupling. The cell is neutral, and the surface has no defects but those named."}, "known_errors": ["Against 87 measured barriers on flat faces, mostly of metals, r²SCAN+rVV10's median error is 26% (0.08 eV), more often too high than too low, which misses our mark of 20%. Between cases that share an adatom or a substrate and differ by over 0.1 eV, it has the right order in 169 of 186 pairs, with a mean error of 47% of the mean difference. The measurements have errors too, and those of different laboratories sometimes differ severalfold. Only 9 of them aren't on metals (Ge(001), Si(001), TiO2(110), graphene), and there the median error is 31% (0.09 eV), or 26% in PBEsol.", "Against 26 measured adsorption energies of metal atoms, nearly all on metals, r²SCAN+rVV10's median error is 26% (0.53 eV; always guessing the measured median gives 15%), and it binds too strongly in 21. That misses our mark of 10%.", "A harder search from other starts, begun on another potential, was made for 19 random cases of this sort (4 slower ones, on the less symmetric faces above all, had not ended, and may do worse). It changed 1 of 18 barriers by over 0.03 eV (+0.12 eV), and 3 more had a value in only one of the searches. Rearranged structures are only met by chance, and it met one over 0.1 eV below the usual search's lowest in 4 of those cases. In one its lowest site was 0.1 eV (3%) lower.", "Thicker or wider slabs of this sort weren't tried with an adatom."], "meanings": "An adsorption energy is from the clean slab and the free atom, and is negative where the atom binds. A barrier for hopping is the highest saddle on the lowest route that was found from the adatom's lowest site to a copy of it, less that site's energy. A structure counts as rearranged, and not as a site, if an atom of the slab has left its place, or if the adatom lies over 2 Å below where it would touch the slab from above (by covalent radii).", "doubts": ["Some of these results are doubtful; see the notes after them."], "energies_eV": {"barrier for hopping, in the easiest direction": {"rev-vdW-DF2": 1.39, "r²SCAN+rVV10": 1.395, "RPBE": 1.28}, "adsorption energy": {"rev-vdW-DF2": -7.034, "r²SCAN+rVV10": -7.156, "RPBE": -6.268}}, "agreement_between_methods": ["The barrier for hopping spans 0.115 eV among these 3 methods, or 8% of their mean size.", "The adsorption energy spans 0.888 eV among these 3 methods, or 13% of their mean size.", "They agree on the sign of each energy that more than one of them gives."], "rates_per_second": {"about": "At 25, 100, 250 and 400 °C, for crossing one copy of that saddle from the site that its barrier counts from, by transition-state theory with no tunnelling or recrossing. Every method takes rev-vdW-DF2's prefactors, which treat the adatom alone, on a held slab, as a quantum harmonic oscillator. The prefactors haven't been checked against measurements, and an error of 0.1 eV in a barrier changes a rate 49-fold at 25 °C and 5.6-fold at 400 °C.", "hopping, in the easiest direction": {"prefactor": "2.7e12, 2.7e12, 2.7e12, 2.7e12 (from vibrations of 2.2, 2.6 and 5.0 THz at the site, and 2.2 and 4.8 THz across the saddle)", "rev-vdW-DF2": "8.6e-12, 4.5e-7, 1.1e-1, 1.0e2", "r²SCAN+rVV10": "7.0e-12, 3.9e-7, 9.7e-2, 9.6e1", "RPBE": "6.2e-10, 1.4e-5, 1.2e0, 6.9e2", "fastest_over_slowest": "88, 36, 13, 7.3"}}, "routes_in_rev-vdW-DF2": {"barrier for hopping, in the easiest direction": "Routes of this height span the whole plane. On the corrected potential one of them has 2 moves, of 2.6 and 2.6 Å, and advances by (0.0, 4.2) Å."}, "sites_and_saddles_in_rev-vdW-DF2": {"lowest site": {"nearest_neighbours_A": "2 Ru at 2.40", "height_over_the_clean_slab's_outermost_atom_A": 1.89, "most_displaced_atom_of_the_slab": "Al, by 0.08 Å", "adatom's_Bader_charge_e": 0.81, "adatom's_Hirshfeld_moment_muB": 0.0, "change_in_the_work_function_eV": -0.87, "atoms_around_the_adatom_A": "Hf 0.00 0.00 0.00; Ru 1.50 0.00 -1.87; Ru -1.50 0.00 -1.87; Al 0.00 -2.17 -1.93; Al 0.00 2.17 -1.93; Al 0.00 0.00 -4.03; Al 2.97 -2.12 -1.87; Al -2.97 -2.12 -1.87; Al -2.97 2.12 -1.87; Al 2.97 2.12 -1.87"}, "saddle of the hop": {"energy_over_the_lowest_site_eV": 1.39, "nearest_neighbours_A": "1 Ru at 2.30", "height_over_the_clean_slab's_outermost_atom_A": 1.91, "most_displaced_atom_of_the_slab": "Al, by 0.29 Å", "adatom's_Bader_charge_e": 0.73, "adatom's_Hirshfeld_moment_muB": 0.0, "change_in_the_work_function_eV": -0.8, "adatom's_rough_share_of_the_motion_along_the_path": 0.78, "atoms_around_the_adatom_A": "Hf 0.00 0.00 0.00; Ru -0.38 -1.27 -1.89; Al 1.28 0.87 -2.15; Al -1.96 0.80 -1.96; Ru -0.35 2.75 -1.80; Ru 2.61 -1.27 -1.85; Al 1.16 -3.39 -1.88; Ru -3.37 -1.34 -1.93; Ru -0.37 0.77 -4.04"}, "other site 1": {"energy_over_the_lowest_site_eV": 1.169, "nearest_neighbours_A": "2 Ru at 2.54, 2 Al at 2.67", "height_over_the_clean_slab's_outermost_atom_A": 1.87, "most_displaced_atom_of_the_slab": "Ru, by 0.30 Å", "adatom's_Bader_charge_e": 0.8, "adatom's_Hirshfeld_moment_muB": 0.0, "change_in_the_work_function_eV": -0.84, "atoms_around_the_adatom_A": "Hf 0.00 0.00 0.00; Ru 0.00 -1.88 -1.71; Ru 0.00 1.88 -1.71; Al -1.71 0.00 -2.05; Al 1.71 0.00 -2.05; Ru 0.00 0.00 -3.98; Ru 3.02 -2.14 -1.87; Ru -3.02 -2.14 -1.87; Ru 3.02 2.14 -1.87; Ru -3.02 2.14 -1.87"}}, "clean_surface": {"work_function_eV": {"rev-vdW-DF2": 4.91, "r²SCAN+rVV10": 4.83, "RPBE": 4.59}, "top_layer's_d_band_centre_from_the_Fermi_level_eV": {"rev-vdW-DF2": {"Ru": -0.86}}, "largest_Hirshfeld_moment_of_an_atom_muB": {"rev-vdW-DF2": 0.0, "r²SCAN+rVV10": 0.32, "RPBE": 0.0}}, "free_atom": {"moment_muB": {"rev-vdW-DF2": 2.0, "r²SCAN+rVV10": 2.0, "RPBE": 2.0}}, "notes_on_the_results": {"doubts": ["The clean slab is magnetic in r²SCAN+rVV10 (up to 0.32 μB on an atom), but not in rev-vdW-DF2 and RPBE. That magnetism may be an error of the functional, which its values then carry."]}, "run_times": ["r²SCAN+rVV10 relaxation of a clean slab (64 atoms): 1,254 s on 16 vCPUs (AMD EPYC).", "rev-vdW-DF2 relaxation of a clean slab, 2 runs (64 atoms): 90 to 283 s each on 16 vCPUs (AMD EPYC).", "search for sites and paths on the learned potential PET-MAD-S v1.6.0 (65 atoms): 63 s on 8 vCPUs (Intel Xeon).", "rev-vdW-DF2 single points that steer the search in the DFT code, 4 runs (65 atoms): 13 to 14 s each on one H100.", "search for sites and paths on the learned potential PET-MAD-S v1.6.0, corrected to the DFT points so far, 3 runs (65 atoms): 85 to 215 s each on 8 vCPUs (AMD EPYC, Intel Xeon).", "rev-vdW-DF2 points that settle a minimum, and its search for lower states, in the DFT code, 2 runs (65 atoms): 30 to 43 s each on one H100.", "rev-vdW-DF2 points that settle a saddle, and its search for lower states, in the DFT code, 2 runs (65 atoms): 34 to 35 s each on one H100.", "rev-vdW-DF2 single point of a clean slab, with the search for lower states, in the DFT code (64 atoms): 183 s on 16 vCPUs (AMD EPYC).", "rev-vdW-DF2 states of a free atom in the DFT code (1 atoms): 70 s on 8 vCPUs (Intel Xeon).", "rev-vdW-DF2 single points for the adatom's vibrations in the DFT code, 2 runs (65 atoms): 21 to 22 s each on one H100.", "r²SCAN+rVV10 single point of a clean slab, with the search for lower states, in the DFT code (64 atoms): 363 s on 16 vCPUs (AMD EPYC).", "r²SCAN+rVV10 states of a free atom in the DFT code (1 atoms): 61 s on 8 vCPUs (AMD EPYC).", "r²SCAN+rVV10 points that settle a minimum, and its search for lower states, in the DFT code (65 atoms): 59 s on one H100.", "r²SCAN+rVV10 points that settle a saddle, and its search for lower states, in the DFT code (65 atoms): 60 s on one H100.", "RPBE relaxation of a clean slab, 2 runs (64 atoms): 79 to 199 s each on 16 vCPUs (AMD EPYC).", "RPBE single point of a clean slab, with the search for lower states, in the DFT code (64 atoms): 186 s on 16 vCPUs (AMD EPYC).", "RPBE states of a free atom in the DFT code (1 atoms): 27 s on 8 vCPUs (AMD EPYC).", "RPBE points that settle a minimum, and its search for lower states, in the DFT code (65 atoms): 27 s on one H100.", "RPBE points that settle a saddle, and its search for lower states, in the DFT code (65 atoms): 30 s on one H100."]}